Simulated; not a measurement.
{"formula": "NbFeSb", "space_group": "F-43m", "property": "the elastic constants, and the bulk, shear and Young's moduli", "method": {"name": "small strains, starting from the crystal as relaxed in MS2", "program": "VASP 6.6.1", "run_in": "MS2", "as_run": ["VASP strained the relaxed crystal, in MS2."], "in_general": "The cell is strained slightly along each independent direction, its atoms are relaxed, and the elastic constants are read from the stresses, in the ground state's own method and magnetic order. The moduli are Hill's means for a dense polycrystal at 0 K. They say how a perfect crystal gives at first, and nothing of when it yields or breaks. Our DFT code, VASP or ABINIT gives the forces and stresses, and our own scripts fit the constants to them. Outside our DFT code they also relax the atoms, and they correct VASP's stress for its cutoff."}, "notes": ["VASP strained the relaxed crystal, in MS2."], "values": {"bulk_modulus_in_GPa": 181, "shear_modulus_in_GPa": 91, "Young's_modulus_in_GPa": 233}, "structure": {"cell": {"a": 5.897}, "sites": [["Nb", "4a", 0, 0, 0], ["Fe", "4c", 0.25, 0.25, 0.25], ["Sb", "4b", 0.5, 0.5, 0.5]], "relaxed_in": "MS2", "starting_structure": "a calculated one from the Materials Project"}, "notes_on_the_results": {"notes": ["Elastic constants in GPa (atoms relaxed under strains of about 1%): C₁₁ = 346, C₁₂ = 99.0, C₄₄ = 73.6.", "A polycrystal, by Hill's mean: bulk modulus 181 GPa, shear modulus 90.7 GPa, Young's modulus 233 GPa, Poisson's ratio 0.29."]}, "run_times": {"this_calculation": ["The learned potential PET-OMat, finite-difference Hessian to precondition DFT's relaxation, 2 runs (3 atoms): 10 to 12 s each on 4 vCPUs (AMD EPYC).", "VASP, MS2 relaxation in a fixed cell for the elastic constants, 2 runs (3 atoms, 1,024 k-points, 3 steps): 4.9 to 6.0 min each on 16 vCPUs (Intel Xeon).", "Together these used 2.9 vCPU-hours."]}}